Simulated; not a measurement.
{"formula": "HfNb2Ge2", "space_group": "P4/mbm", "property": "electric field gradients and quadrupole couplings", "method": {"name": "r²SCAN", "program": "dft", "known_error": "In our tests on 74 crystals, 83 quadrupole couplings of various elements lay typically 10% from the measured ones, and within 25% four times in five, though small ones can be far off."}, "notes": ["The gradients are for atoms at rest. Vzz is the tensor's principal value of largest size. A coupling is the size of eQVzz/h, for the isotope's tabulated quadrupole moment Q (Stone, IAEA, INDC(NDS)-0833, 2021).", "Spin–orbit coupling is left out, which can move the gradients at and beside Hf. In our tests it moved some heavy elements' by next to nothing, and Bi's in Bi₂Se₃ by over half."], "caution": "Some of these results are doubtful; see the notes after them.", "values": {"sites": {"Hf": {"Vzz_1e21_V_per_m2": -10.0, "asymmetry": 0.0, "isotope": "177Hf", "quadrupole_coupling_size_MHz": 817, "highest_NQR_line_MHz": 175}, "Nb": {"Vzz_1e21_V_per_m2": -2.23, "asymmetry": 0.28, "Vzz_axis": "at right angles to c", "isotope": "93Nb", "quadrupole_coupling_size_MHz": 17.2, "highest_NQR_line_MHz": 2.86}, "Ge": {"Vzz_1e21_V_per_m2": 5.32, "asymmetry": 0.62, "isotope": "73Ge", "quadrupole_coupling_size_MHz": 25.2, "highest_NQR_line_MHz": 4.07}}}, "structure": {"cell": {"a": 6.971, "c": 3.551}, "sites": [["Hf", "2a", 0, 0, 0], ["Nb", "4h", 0.1686, 0.6686, 0.5], ["Ge", "4g", 0.3696, 0.8696, 0]], "relaxed_in": "r²SCAN", "starting_structure": "a calculated one from the Alexandria database"}, "ground_state": {"method": "r²SCAN", "program": "dft", "energy_above_hull_meV_per_atom": 47, "magnetic_order": "none"}, "notes_on_the_results": {"notes": ["By Löwdin's projections, Nb's d orbitals hold 4.46 electrons, and dxy + dx²−y² − (dxz + dyz)/2 − dz² is −0.10, with z along the axis of Vzz. These counts move charge from anions to cations, so they compare only between sites with like neighbours, and to about 0.03 electron. A positive imbalance makes Vzz more positive, but uneven p orbitals, which aren't counted, often outweigh it.", "At Hf and Ge, a coarser mesh of k-points may change the gradient by up to a quarter, or by 0.04 × 10²¹ V/m² where it is small."]}, "run_times": {"this_property": ["r²SCAN single point with electric field gradients (10 atoms, 2,268 k-points): 15 s on 16 vCPUs (AMD EPYC).", "r²SCAN single point with electric field gradients (10 atoms, 1,078 k-points): 39 s on 4 vCPUs (Intel Xeon).", "r²SCAN single point (10 atoms, 504 k-points): 41 s on 4 vCPUs (AMD EPYC).", "Together these used 9.3 vCPU-minutes."]}}